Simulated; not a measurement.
{"formula": "Sc6Rh2Zn", "space_group": "Immm", "property": "orbital make-up of the electronic states", "method": {"name": "r²SCAN, with Löwdin's projections of the states", "program": "our DFT code", "known_error": "In our tests on 61 crystals, our DFT code and VASP agreed within 0.05 eV on a centre and 1 point on a share nine times in ten, but another choice of orbitals often changes a share by 10 to 60% of itself, and typically moves a centre by 0.1 eV, or by 0.3 for an early metal's d and 0.7 for a metal's p."}, "notes": ["Our DFT code projects the states on free atoms' orbitals, made orthogonal by Löwdin's method, and our own script averages over energy, so counts and shares are approximate.", "A shell's centre is the mean energy of the middle 80% of its filled states, over all its element's atoms, and its marks are the means around their 10% and 90% points. Its count includes its share of the bonds, so a formally empty shell has one too.", "In our tests against measurement (in arXiv:1505.05245 and arXiv:2007.11150), r²SCAN put the d states of Zn and Cd 1.6 to 3.2 eV too high.", "Energies are from the Fermi level, and states are counted down to −12 eV, or −17 for Sc 3d and Zn 3d. A shell may have gaps between its marks, so its centre is a mean and needn't be a level. Weight in a distant band can pull a mark far out, and the centre too.", "Densities of states are of both spins, and are converged to about 5%, except beside narrow peaks and in dips. Those at the Fermi level are averaged over about 0.1 eV, so beside a steep edge they take in its tail.", "The rest of the states lies in shells that aren't named, such as most elements' outer s, or in no orbital, as between the atoms. Most metals' empty p shells aren't projected on, so their neighbours' counts and shares take in part of that weight.", "The d shell of Sc is wide enough to take in part of the neighbours' states, so its weight in the filled states and at the Fermi level can be too high."], "values": {"filled_shells": {"Sc 3d": {"electrons_per_atom": 1.8, "centre_eV": -1.53, "lower_mark_eV": -3.6, "upper_mark_eV": -0.2}, "Rh 4d": {"electrons_per_atom": 8.5, "centre_eV": -3.0, "lower_mark_eV": -3.9, "upper_mark_eV": -1.7}, "Zn 3d": {"electrons_per_atom": 9.9, "centre_eV": -6.96, "lower_mark_eV": -7.2, "upper_mark_eV": -6.7}}, "states_at_the_fermi_level_per_eV_per_atom": 0.97, "mean_states_per_eV_per_atom_in_ranges_from_the_fermi_level": {"−1.5 to 0 eV": 0.72, "−0.3 to 0 eV": 0.83, "0 to 0.3 eV": 0.94, "0 to 1.5 eV": 1.21}, "shares_at_the_fermi_level_percent": {"Sc 3d": 76, "Rh 4d": 5, "the rest": 19}, "states_at_the_fermi_level_per_eV_per_atom_of_its_element": {"Sc 3d": 1.11, "Rh 4d": 0.23, "Zn 3d": 0.022}}, "structure": {"cell": {"a": 8.777, "b": 8.732, "c": 9.583}, "sites": [["Sc", "8l", 0, 0.2016, 0.1711], ["Sc", "8m", 0.3044, 0, 0.2407], ["Sc", "8n", 0.3203, 0.2806, 0], ["Rh", "4e", 0.1667, 0, 0], ["Rh", "4i", 0, 0, 0.3625], ["Zn", "2b", 0, 0.5, 0.5], ["Zn", "2d", 0.5, 0, 0.5]], "relaxed_in": "r²SCAN", "starting_structure": "a calculated one from the Alexandria database"}, "ground_state": {"method": "r²SCAN", "program": "our DFT code", "energy_above_hull_meV_per_atom": 34, "magnetic_order": "none"}, "notes_on_the_results": {"notes": ["Within 1.5 eV of the Fermi level the density of states, per eV and atom and averaged over about 0.1 eV, is highest (1.69) at +1.20 eV. Within 1.5 eV of the Fermi level it is lowest (0.39) at −1.20 eV."]}, "run_times": {"this_property": ["Our DFT code, r²SCAN single point with density of states (18 atoms, 6×6×6 k-mesh, 11×11×11 k-mesh for the density of states): 64 s on 16 vCPUs (AMD EPYC)."]}}